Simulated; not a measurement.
{"formula": "Sr2IrZn2", "space_group": "C2/m", "property": "optical response and colour of a metal", "method": {"name": "r²SCAN", "program": "dft", "known_error": "In our tests on 21 metals, its reflectance near 633 nm missed the measured one by 4 percentage points in the median, but by 19 to 28 in copper, TiN and AuAl₂, and in an earlier test by 38 in VN."}, "notes": ["The spectrum is that of independent particles, without local fields or spin–orbit coupling. The free electrons' damping isn't calculated, but taken as 0.1 eV. The transitions between bands are smeared by 0.1 eV, and their lifetimes, which would smooth peaks and dips, are left out.", "A reflectance is a flat surface's at normal incidence, and the colour is that of its mirror reflection in daylight. They and ε are means over polarisations. The film is free-standing and has that mean ε, and the sunlight is AM1.5G. The sphere is far smaller than the wavelength, and a value for a range is a mean over photon energy.", "The lowest plasmon is taken as the first energy at which ε₁ rises through zero with an ε₂ under 2, or under 5 if that zero is sharp. The strongest peak of energy loss can lie far higher."], "values": {"unscreened_plasma_energy_of_free_electrons_eV": 3.23, "least_unscreened_plasma_energy_over_polarisations_eV": 2.94, "polarisation_of_plasmon_and_onset": "in the direction in which the crystal conducts best", "lowest_plasmon_eV": 6.31, "interband_onset_eV": null, "reflectance_percent": {"450 nm": 48, "550 nm": 48, "633 nm": 48, "650 nm": 48}, "permittivity_at_633_nm": {"ε1": -0.85, "ε2": 13}, "interband_ε2": {"0.5 eV": 60, "0.75 eV": 34, "1 eV": 19, "1.25 eV": 15, "1.5 eV": 14, "2 eV": 13, "3 eV": 9.5, "5 eV": 3.0}, "plasmonic_quality_−ε1/ε2_at_633_nm": 0.06, "colour_CIELAB": {"L*": 75, "a*": 0, "b*": 0, "C*": 0}, "sunlight_absorbed_by_an_opaque_piece_percent": 46, "daylight_through_a_10_nm_film_percent": 34, "width_of_hyperbolic_range_eV": 0.0, "absorption_of_a_small_sphere_in_water_um2_per_um3": {"400 to 700 nm": 21, "700 to 1350 nm": 9.1}, "mean_interband_ε2_from_800_to_2500_nm": 25}, "structure": {"cell": {"a": 11.619, "b": 4.227, "c": 11.732, "beta": 114.59}, "sites": [["Sr", "4i", 0.0934, 0, 0.3822], ["Sr", "4i", 0.2969, 0, 0.8705], ["Ir", "4i", 0.4301, 0, 0.1884], ["Zn", "4i", 0.0349, 0, 0.9081], ["Zn", "4i", 0.3806, 0, 0.3718]], "relaxed_in": "r²SCAN", "starting_structure": "a calculated one from the Alexandria database"}, "ground_state": {"method": "r²SCAN", "program": "dft", "energy_above_hull_meV_per_atom": 33, "magnetic_order": "none"}, "notes_on_the_results": {"notes": ["The free electrons' plasma energy is 3.23 eV (3.7 along c, 3.0 along b and 2.9 perpendicular to the bc plane). The plasmon is given for light polarised in the direction in which the crystal conducts best. With the transitions between bands, the lowest plasmon lies at 6.31 eV, where that polarisation's ε₁ rises through zero and ε₂, with the free electrons' part, is 1.8.", "For light polarised in the direction in which the crystal conducts best, the ε₂ of the transitions between bands is already over 1 at 0.3 eV, the lowest energy that is looked at, so no onset is given. A clear window, in which it stays under 1 just above the plasmon, is looked for only where the plasmon lies under 5 eV.", "At 633 nm, by axis, ε is −4.1 + 15i along b, −3.5 + 16i at 15° from c and 5.0 + 9.1i at 40° from a. Depending on the polarisation, the reflectance runs from 34 to 55%, a contrast of 21 points.", "Between 0.5 and 5 eV, a small sphere of it in water absorbs with its most prominent peak at 4.99 eV, where its cross-section for each volume is 132 μm² per μm³ and ε is −2.2 + 2.2i for the polarisation that absorbs most. The sphere's plasmon needs ε₁ near −3.5 and a small ε₂.", "From 1.43 eV to 3.54 eV, ε₁ is negative for one polarisation and positive for another, and that is the widest of several such stretches. But to count as hyperbolic it has to be larger in size than ε₂ in both, and no such range is 0.05 eV wide. Within that stretch it comes nearest at 2.19 eV, where ε is −5.0 + 14i at 12° from c and 3.8 + 10i at 36° from a.", "The remaining notes are on the crystal's structure and ground state.", "Another structure of this formula, one from Alexandria in space group C2/m too but with its atoms arranged differently, lies 27 meV per atom below the crystal."]}, "run_times": {"this_property": ["r²SCAN single point with independent-particle optics (10 atoms, 240 k-points, 120-point k-mesh for the optics, 165 bands, k·p interpolation between the k-points): 64 s on 16 vCPUs (Intel Xeon)."]}}